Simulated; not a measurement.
{"material": "amorphous Ag₁₁Se₆₀S₂₉", "nominal_atomic_percent": {"Ag": 11.0, "S": 29.0, "Se": 60.0}, "how_its_cells_were_made": "The learned potential PET-MAD-S 1.6 cooled 6 melts of about 100 atoms (starting temperature 800 to 1000 K) at 9.2 to 11 K/ps, under 1 GPa and with its pressure corrected to DFT's, to 45% of their starting temperature, and then to 300 K in a few ps. VASP, in r²SCAN+rVV10 without spin, then relaxed each glass's atoms and volume at 0 K. The melts were cooled under a load, which was chosen to bring six trial glasses near their measured densities. So fast a quench leaves more disorder than a real glass has, and the composition may really crystallise or unmix.", "cells": 6, "density": {"method": "The volume that VASP's r²SCAN+rVV10 gave after the learned potential's quench.", "known_error": "It was about 4% under the measured density in 32 chalcogenide glasses and films.", "g_per_cm3": 4.25}, "thermal_conductivity": {"method": "Calculated by the harmonic theory of Allen and Feldman, in r²SCAN+rVV10 without spin, by our plane-wave PAW DFT code. That relaxed each cell's atoms again at its volume, to 0.003 eV/Å, and found its force constants by perturbation theory, at 420 eV and Γ. They were interpolated to 4×4×4 wavevectors. The long-ranged forces of the Born charges are left out in every cell, where the filled and empty levels at that k-point, which may be a defect's, lie within 0.5 eV, and the levels there are smeared by 0.05 eV. A mode's diffusivity sums its couplings to the others by the heat flux, and we gave that sum's delta function a Gaussian's standard deviation of 0.36 to 0.41 meV, which is four spacings of the lower half of the modes. The modes have Bose–Einstein statistics, and the structure is frozen at every temperature. Anharmonicity, the long free paths of sound waves, any electrons' heat and a film's interfaces are left out.", "known_error": "It usually reads low, and it failed its check on changes. For about 35 chalcogenide glasses and films at room temperature, it gave a median of about 0.75 of the measured value, and 0.6 to 1.15 for eight in ten. Most bulk selenides read about 0.7, as did Ge₂Sb₂Te₅, the best-measured film, while one laboratory's films and two Te-rich glasses mostly read high. It followed the changes among bulk Ge–Ga–Se glasses, but among like tellurides it did worse than assuming none. Other temperatures are unchecked, and many such glasses soften or crystallise below 600 K.", "numerical_tests": "In tests on about ten chalcogenide cells, another k-point moved the value at 300 K by up to 4%, and the recommended 500 eV by about 1% at most. Leaving out the Born charges' forces lowered it by 2 to 6%. VASP's force constants, with our own sum, gave 7% more in one cell. Twice the atoms moved GeSe₂'s by −1 ± 3%.", "cautions": ["Some of these results are doubtful; see the notes after them."], "at_300_k_w_per_m_k": 0.15, "its_standard_error_over_the_cells": 0.003, "by_cell_at_300_k_w_per_m_k": {"1": 0.161, "2": 0.145, "3": 0.151, "4": 0.153, "5": 0.147, "6": 0.143}, "thermal_diffusivity_at_300_k_mm2_per_s": 0.104, "by_temperature_w_per_m_k": {"100 K": 0.139, "150 K": 0.146, "200 K": 0.148, "250 K": 0.149, "300 K": 0.15, "400 K": 0.151, "500 K": 0.151, "600 K": 0.151}, "notes_on_the_results": {"cautions": ["In cells 1 and 4, some interpolated modes away from Γ are imaginary, and are left out."]}}, "minimum_thermal_conductivity": {"method": "Cahill and Pohl's formula, for comparison, with the speeds of sound from Voigt's averages of VASP's r²SCAN+rVV10 elastic constants. For those a learned potential proposed how the ions follow a strain.", "known_error": "It reads high. For about 35 chalcogenides, the value at 300 K was a median 1.3 times the measured one, and 1.1 to 2.1 for eight in ten. Such cells' Young's moduli average about 14% under the measured ones, so the speeds are probably a little low.", "longitudinal_and_transverse_speeds_km_per_s": [2.36, 1.21], "at_300_k_w_per_m_k": 0.29, "at_high_temperature_w_per_m_k": 0.3}, "thermodynamics": {"method": "Our harmonic sums over the same r²SCAN+rVV10 modes of our DFT code, at constant volume.", "known_error": "They weren't checked against measurements. They leave out anharmonicity, expansion, the glass transition and the configurational entropy.", "heat_capacity_j_per_g_k": {"100 K": 0.25, "150 K": 0.295, "200 K": 0.319, "250 K": 0.333, "300 K": 0.341, "400 K": 0.35, "500 K": 0.355, "600 K": 0.357}, "vibrational_entropy_at_300_k_j_per_k_and_mole_of_atoms": 41.6, "zero_point_energy_mev_per_atom": 28.1}, "vibrations": {"method": "Our sums over the same harmonic r²SCAN+rVV10 modes and Allen–Feldman diffusivities of our DFT code, with the cells pooled. A participation ratio is 1 where all atoms share a mode's energy equally.", "known_error": "They weren't checked against measurements. In four cells of various glasses, VASP's wavenumbers agreed within about 5 cm⁻¹ (root mean square). So small a cell describes the lowest band poorly, and overstates a localised mode's participation ratio.", "columns": ["per cent of the modes", "their mean diffusivity in mm²/s", "per cent of the conductivity at 300 K", "their mean participation ratio at Γ"], "by_wavenumber_per_cm": {"0 to 50": [19.0, 0.258, 50.5, 0.4], "50 to 100": [24.6, 0.138, 34.6, 0.4], "100 to 150": [16.4, 0.064, 10.5, 0.27], "150 to 200": [10.4, 0.023, 2.3, 0.12], "200 to 250": [10.3, 0.014, 1.4, 0.09], "250 to 300": [7.3, 0.008, 0.5, 0.06], "300 to 350": [4.1, 0.004, 0.1, 0.03], "350 to 400": [4.0, 0.003, 0.1, 0.03], "400 to 450": [1.8, 0.001, 0.0, 0.02], "450 to 500": [1.2, 0.0, 0.0, 0.02], "500 to 550": [0.6, 0.0, 0.0, 0.02], "550 to 600": [0.3, 0.0, 0.0, 0.02]}}, "run_times": ["r²SCAN+rVV10 relaxation, perturbation theory and Allen–Feldman sums in our DFT code, 6 runs (96 to 104 atoms): 2,450 to 3,284 s each on 16 vCPUs (AMD EPYC)."]}